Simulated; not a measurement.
{"formula": "Ni3P", "space_group": "I-4", "property": "relaxed structure and ground state", "method": {"name": "PBE+U (U = 6.2 eV on Ni)", "program": "dft", "in_general": "The crystal is relaxed with density functional theory in a plane-wave PAW code, using PBE+U, with spin. That is PBE, a GGA functional, with Dudarev's U of 2.4 eV on V, 2.8 eV on Cr, 3.9 eV on Mn, 3.5 eV on Fe, 3.32 eV on Co, 6.2 eV on Ni, 4.38 eV on Mo and 6.2 eV on W. DFT starts from a learned potential's guess (PET-MAD or PET-OMat) where that lies near the starting structure, and from the starting structure too where the guess goes far. A few collinear magnetic orders are tried wherever a moment survives, and the relaxation keeps the starting symmetry unless such an order, or an order of the orbitals, lowers it. All this is at 0 K, for perfectly ordered crystals, without zero-point energy, spin–orbit coupling or long-range dispersion forces. Each U acts on the metal's d orbitals, made orthogonal to its neighbours' orbitals. The values are those that Wang et al. use (2021, Sci. Rep. 11, 15496), but we refitted V's, Cr's and Fe's to measured enthalpies, since theirs act on other orbitals and are too strong on these. With a U the d electrons can settle in several states. So where a magnetic ion's electrons have a choice of orbitals, or a magnet has little or no gap, the DFT code searches for the lowest state within the cell. Where its orbitals have less symmetry than the crystal, the atoms are free to follow.", "caveats": ["The U was chosen for oxides and halides, and favours moments. In our tests of r²SCAN+U the alloy FeAl, which has no magnetic order, got 2.7 μB on Fe."]}, "notes": ["The U was chosen for oxides and halides, and favours moments. In our tests of r²SCAN+U the alloy FeAl, which has no magnetic order, got 2.7 μB on Fe."], "caution": "Some of these results are doubtful; see the notes after them.", "structure": {"cell": {"a": 9.081, "c": 4.472}, "sites": [["Ni", "8g", 0.0337, 0.1364, 0.2294], ["Ni", "8g", 0.0812, 0.6128, 0.03], ["Ni", "8g", 0.1636, 0.7185, 0.5215], ["P", "8g", 0.0556, 0.2028, 0.7273]], "relaxed_in": "PBE+U (U = 6.2 eV on Ni)", "starting_structure": "a measured one from the Crystallography Open Database", "before_relaxation": {"space_group": "I-4", "cell": {"a": 8.95, "c": 4.385}, "sites": [["Ni", "8g", 0.031, 0.1349, 0.222], ["Ni", "8g", 0.0783, 0.6132, 0.002], ["Ni", "8g", 0.1677, 0.7201, 0.5], ["P", "8g", 0.0458, 0.2131, 0.73]]}}, "values": {"volume_Å3_per_atom": 11.53, "density_g_per_cm3": 7.46, "band_gap_eV": 0.0, "magnetic_order": "antiferromagnetic", "net_spin_moment_μB_per_formula_unit": 0.0, "largest_atomic_spin_moment_μB": 0.96}, "measured": ["Measured at an unlisted temperature: a = 8.950 Å and c = 4.385 Å (Skála and Drábek, Mineralogical Magazine, 2003; COD 9011823). The relaxed volume is 5.0% larger. In the measured cell, the relaxed fractional coordinates put every atom within 0.13 Å of its measured place. One Ni atom's 2 nearest P in the measured crystal lie at a mean of 2.23 Å, and in the relaxed one the same atoms lie at a mean of 2.41 Å. Either the calculation or the measurement may be at fault, since published coordinates are often much less sure than the cell."], "notes_on_the_results": {"notes": ["Relaxed Ni₃P: space group I-4, 16 atoms in the primitive cell, 11.53 Å³ per atom, 7.46 g/cm³", "Neighbours: Ni1 has 4 P (1 at 2.28, 1 at 2.32 and 2 at 2.33 Å) and 8 Ni at 2.52 to 2.87 Å. Ni2 has 2 P at 2.33 and 2.49 Å and 10 Ni at 2.51 to 2.87 Å. Ni3 has 3 P (1 at 2.22, 1 at 2.31 and 1 at 2.36 Å) and 10 Ni at 2.51 to 2.81 Å. P has 9 Ni at 2.22 to 2.49 Å.", "Formation energy: not given, since in PBE+U it is measured from an energy of Ni fitted to oxides and halides, which may not hold here. In our tests in r²SCAN+U such fitted energies put FeS₂, MoS₂, VN, WC and NiAl 0.3 to 0.6 eV per atom above their measured enthalpies.", "Energy above competing phases: not given, for the same reason.", "Magnetism: undecided, since the lowest states are too close to rank with confidence. One has a net moment of 1.0 μB per formula unit, and the results here are for another, which is antiferromagnetic, with no net moment. Spins are parallel out to 4.47 Å, and opposed in all of the Ni2–Ni2 pairs at 4.54 Å and in all at 5.09 Å. The spins form (100) layers 1.8 to 2.8 Å apart, two up and two down. The moments within atomic spheres, whose radii are about 0.4 of each atom's shortest bond and so grow with it, are Ni2 ±0.96 μB. A first search missed these moments, which only some starts reach. DFT often gives such a metal moments that the real one lacks, so these may not be real.", "This is the lowest state found from 14 collinear starts. On one structure close to the final one, rougher runs with fewer k-points give the states these energies in meV per magnetic atom, by the share of Ni2–Ni2 pairs that are opposed: parallel, 0; this order (none at 2.52 Å, none at 2.65 Å, none at 3.07 Å and all at 4.54 Å), +1.4; none at 2.52 Å, all at 2.65 Å, all at 3.07 Å and none at 4.54 Å, +2.1; none at 2.52 Å, none at 2.65 Å, all at 3.07 Å and half at 4.54 Å, +3.4; all at 2.52 Å, half at 2.65 Å, half at 3.07 Å and all at 4.54 Å, +9.5. With each relaxed and with the full k-points, this state lies 0.4 meV per magnetic atom below parallel spins. The list leaves out further states, from +5.1 up. The atoms that count as magnetic here are 1/3 of the Ni.", "Occupations of the d shells' natural orbitals, out of 1 for each spin, with U = 6.2 eV on Ni: Ni1, 0.95 × 2, 0.93, 0.89, 0.82 in both spins; Ni2, majority 0.99, 0.98 × 2, 0.97, 0.95 and minority 0.98, 0.97, 0.95, 0.93, 0.05; Ni3, 0.96, 0.93, 0.92, 0.89, 0.85 in both spins.", "These electrons may settle in several states, and this is the lowest that a search found in this cell.", "Band gap (PBE+U): none, so it is a metal. Its electrons could fill whole bands, but these overlap the next by at least 0.70 eV. The density of states at the Fermi level, averaged over about 0.1 eV, is 0.26 per eV per atom."], "on_the_method": {"caveats": ["Formation energy: not given, since in PBE+U it is measured from an energy of Ni fitted to oxides and halides, which may not hold here. In our tests in r²SCAN+U such fitted energies put FeS₂, MoS₂, VN, WC and NiAl 0.3 to 0.6 eV per atom above their measured enthalpies."]}}, "run_times": {"this_calculation": ["PBE+U single point, 10 runs: from 17 s (16 atoms, 192 k-points, light settings) to 3.0 min (16 atoms, 45 k-points, spin-polarised) on 4 vCPUs (AMD EPYC), summing to 8.9 min.", "PBE+U single point, 12 runs (spin-polarised): from 88 s (16 atoms, 180 k-points, light settings) to 18 min (32 atoms, 80 k-points, light settings) on 16 vCPUs, summing to 76 min.", "PBE+U single point, 3 runs (spin-polarised): from 4.2 min (16 atoms, 648 k-points) to 36 min (32 atoms, 96 k-points, light settings) on 32 vCPUs, summing to 60 min.", "PBE+U relaxation, 3 runs: from 56 s (16 atoms, 320 k-points, 6 steps) to 7.2 min (16 atoms, 320 k-points, spin-polarised, 9 steps) on 16 vCPUs, summing to 15 min.", "PBE+U search for the lowest filling of the orbitals, 2 runs (spin-polarised, light settings): 1.7 min (32 atoms, 8 k-points) and 2.7 min (16 atoms, 24 k-points) on 4 vCPUs (AMD EPYC).", "PBE+U single point, with its SCF unconverged, 3 runs (16 atoms, spin-polarised, light settings): from 4.3 min to 9.2 min (both of those: 160 k-points) on 4 vCPUs (AMD EPYC), summing to 19 min.", "PBE+U single point, with its SCF unconverged, 2 runs (32 atoms, 96 k-points, spin-polarised, light settings): 24 min each on 16 vCPUs (Intel Xeon).", "PBE+U single point with band energies (32 atoms, 252 k-points, bands at 104 k-points, spin-polarised): 5.3 min on 16 vCPUs (AMD EPYC).", "Together these used 73 vCPU-hours."]}}